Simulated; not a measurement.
{"fragment": "CCHCH2CHC", "formula": "C5H4", "face": "Ir(111)", "about": "Part of a network of reactions for the thermal atomic layer deposition of Ir on itself. The slab was cut from the crystal at rev-vdW-DF2's lattice (a = 3.859 Å), and is 11.1 Å thick, with its lowest 67% of atoms held. In rev-vdW-DF2's tests of this slab with Cl, CO and an adatom, a finer k-mesh than the energies' moved an energy of adsorption by up to 0.02 eV (1.0%), a wider cell (where the site was the same) by 0.05 eV (2.3%), and more held layers by 0.06 eV (2.9%), where the percentages are of those energies' mean size.", "method": "Plane-wave PAW DFT. rev-vdW-DF2 made the structures and vibrations, from starts that learned potentials proposed, and r²SCAN+rVV10, optB88-vdW and RPBE are single points on those structures. optB88-vdW is close kin to rev-vdW-DF2, so their agreement shows little, and RPBE has no dispersion, so it binds large fragments too weakly. A star marks what is adsorbed. Each fragment is alone in its cell on a clean face, where a film that grows is crowded and rough. Energies are electronic, with no zero-point energy unless they say so. The slab is Ir96, with its lowest 64 atoms held, in a cell of 1.03 nm² by 27.5 Å, with a dipole correction. Its k-mesh is 2×2 shifted for structures and 3×3 shifted for energies, which are extrapolated from a Gaussian smearing of 0.2 eV. Each energy had a search for lower electronic states. rev-vdW-DF2's also tested for a magnet, and the other methods have spin only where it found one. Free molecules and solids were relaxed in rev-vdW-DF2 too, in cells and meshes of their own, and each method has one cutoff for them and the slab. Atoms count as bonded within 1.22 times the sum of their covalent radii plus 0.1 Å, and hollows of different stacking aren't told apart. Wavenumbers are with the slab held still, so by the reduced mass the stretch of a bond to one of its atoms is too low, by up to about half where that atom is much the lighter.", "search": "The learned potential PET-MAD relaxed 112 starts, which were made by docking it at random sites. It then tried 96 changes to the lowest. Another learned potential relaxed 144 more starts. DFT relaxed 2 of the proposed structures.", "known_errors": ["Against 9 binding energies of H, O and small molecules on Ru, Rh and Ir, derived from measurements, the mean absolute error was 0.33 eV (29% of the mean size) in rev-vdW-DF2, 0.49 (43%) in r²SCAN+rVV10, 0.33 (29%) in optB88-vdW and 0.29 (25%) in RPBE. In rev-vdW-DF2, all of them were too strong. RPBE's error is mostly that of NH₃ and two alkanes, which it binds too weakly or not at all. In rev-vdW-DF2, 7 differences between them of over 0.2 eV (0.61 on average) were 25% off, and 100% had the right sign. So rev-vdW-DF2 missed our pass mark (0.2 eV and 25%, with differences under 50% off and 85% right in sign). Trends between faces are barely tested. No measured case had a halogen, a precursor or a large ligand, or was on Mo or a compound.", "A random 75 early fragments were searched again, about three times as hard and from another seed. In rev-vdW-DF2 that found a state over 0.1 eV lower (3% of a mean formation energy) in 6 of them, by at most 0.8 eV. The larger ones among them had had about 50 to 65 starts on PET-MAD, where later ones have 112."], "first_starts_that_became_something_else_on_PET-MAD": {"CHCCH2CHC*": 3, "cyclo[CCCHCH2CH]*": 1}, "formation_energy_eV": {"reaction": "5 CH4(g) → CCHCH2CHC* + 8 H2(g)", "rev-vdW-DF2": 3.71, "r²SCAN+rVV10": 4.03, "optB88-vdW": 3.92, "RPBE": 5.52, "range": "1.81 eV, 42% of their mean size (0.32 eV without RPBE)", "signs": "agree"}, "in_rev-vdW-DF2": {"bonded": "C to 3 Ir (×2); C to 1 Ir (×2)", "bonds_to_the_slab_Å": {"C1–Ir(s)": [1.99, 2.01, 2.1], "C2–Ir(s)": [2.24], "C7–Ir(s)": [2.24], "C9–Ir(s)": [1.99, 2.01, 2.1]}, "own_bonds_Å": {"C1–C2": 1.42, "C2–H3": 1.1, "C2–C4": 1.51, "C4–H5": 1.11, "C4–H6": 1.1, "C4–C7": 1.51, "C7–H8": 1.1, "C7–C9": 1.42}, "bader_charge_e": -0.6, "bader_charges_e": {"C1": -0.37, "C2": -0.05, "H3": 0.06, "C4": 0.07, "H5": 0.03, "H6": 0.03, "C7": -0.05, "H8": 0.06, "C9": -0.37}, "work_function_eV": {"clean": 5.75, "with_it": 4.87}, "d_band_centre_of_the_bonded_atoms_when_clean_eV": -2.13, "largest_move_of_a_slab_atom_Å": 0.15, "wavenumbers_cm-1": "182 227 314 329 365 421 499 512 534 618 734 844 852 859 929 998 1166 1176 1204 1281 1364 1368 1407 2864 2961 3032 3033", "poses_and_their_eV_above_it_on_the_structures_mesh": [["C to 3 Ir (×2); C to 1 Ir (×2)", 0.0], ["C to 3 Ir (×2); C to 1 Ir (×2)", 0.06]], "structure_Å": "C1 0.00 0.00 1.32; C2 -0.87 -0.64 2.23; H3 -1.60 -0.01 2.76; C4 -0.51 -1.92 2.96; H5 -0.02 -1.64 3.92; H6 -1.43 -2.45 3.23; C7 0.41 -2.87 2.23; H8 0.58 -3.82 2.75; C9 1.41 -2.44 1.32; Ir(s) 1.41 -0.81 0.14; Ir(s) -0.03 1.57 0.10; Ir(s) -1.47 -0.85 0.08; Ir(s) -0.08 -3.26 0.08; Ir(s) 2.76 -3.24 0.10"}, "run_times": ["a search for a fragment's poses with the learned potential PET-MAD (105 atoms): 713 s on 16 vCPUs (AMD EPYC).", "relaxations with a learned potential, and not DFT (105 atoms): 7 s on one shared H100.", "rev-vdW-DF2 relaxation of a slab, 3 runs (96 to 105 atoms): 58 to 154 s each on 16 vCPUs (AMD EPYC).", "rev-vdW-DF2 single point on a slab, with a search for lower electronic states, 3 runs (96 to 105 atoms): 30 to 653 s each on 16 vCPUs (AMD EPYC).", "r²SCAN+rVV10 single point on a slab, with a search for lower electronic states, 2 runs (96 to 105 atoms): 206 to 390 s each on 16 vCPUs (AMD EPYC).", "optB88-vdW single point on a slab, with a search for lower electronic states, 2 runs (96 to 105 atoms): 52 to 105 s each on 16 vCPUs (AMD EPYC).", "RPBE single point on a slab, with a search for lower electronic states, 2 runs (96 to 105 atoms): 39 to 66 s each on 16 vCPUs (AMD EPYC).", "rev-vdW-DF2 force constants of an adsorbate by finite differences in the DFT code, 2 runs (105 atoms): 644 to 937 s each on 16 vCPUs (AMD EPYC)."]}